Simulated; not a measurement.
{"formula": "Ce6CdSi2S14", "space_group": "P3", "property": "refractive index and optical absorption", "method": {"name": "r²SCAN by independent particles, moved to HSE06's gap, without excitons, local fields, phonons or spin–orbit coupling", "program": "dft", "known_error": "We have no test on magnets, and in our tests on 54 other crystals with direct gaps over 1.2 eV, it missed the refractive index measured below the gap by 3% on average."}, "notes": ["Spin–orbit coupling, which is left out, splits a partly filled f shell, and may change the gap and this spectrum markedly.", "The onsets share the error of HSE06's gap. We have no test on such magnets, and in our tests on 44 magnetic insulators of 3d metals HSE06 missed the measured gap by 0.7 eV on average.", "The remaining notes are on the crystal's structure and ground state.", "r²SCAN leaves the 4f electron of trivalent Ce at the Fermi level, which can make an insulator a metal. A partly filled 4f shell has several states in r²SCAN, and a calculation can end in one that is up to 0.1 eV per atom above the lowest.", "r²SCAN can choose the wrong magnetic order, or give one to a crystal that really has none."], "caution": "Some of these results are doubtful; see the notes after them.", "values": {"refractive_index_at_long_wavelengths": 2.36, "electronic_permittivity": 5.55, "refractive_index_at_589_nm": 2.45, "refractive_index_at_589_nm_by_polarisation": {"across c": 2.44, "along c": 2.47}, "birefringence_at_long_wavelengths": 0.014, "birefringence_at_589_nm": 0.025, "abbe_number": null, "onset_of_direct_absorption_at_1_per_μm_eV": 2.76, "onset_above_band_gap_eV": 0.08, "onset_of_direct_absorption_at_10_per_μm_eV": 4.3, "direct_absorption_at_589_nm_per_μm": 0, "efficiency_of_an_ideal_solar_cell_0.5_μm_thick_by_direct_absorption_percent": 5.8}, "structure": {"cell": {"a": 10.311, "c": 5.761}, "sites": [["Ce", "3d", 0.1238, 0.3578, 0], ["Ce", "3d", 0.3579, 0.2335, 0.4945], ["Cd", "1a", 0, 0, 0.7583], ["Si", "1b", "1/3", "2/3", 0.4137], ["Si", "1c", "2/3", "1/3", 0.9063], ["S", "1b", "1/3", "2/3", 0.778], ["S", "1c", "2/3", "1/3", 0.2712], ["S", "3d", 0.0878, 0.2537, 0.5188], ["S", "3d", 0.1153, 0.5905, 0.272], ["S", "3d", 0.2527, 0.1675, 0.0067], ["S", "3d", 0.5248, 0.115, 0.7662]], "relaxed_in": "r²SCAN", "starting_structure": "a guess, made by putting other elements into another crystal's structure, and relaxing or resizing it with learned potentials"}, "ground_state": {"method": "r²SCAN", "program": "dft", "energy_above_hull_meV_per_atom": 0, "magnetic_order": "ferromagnetic", "kind_of_order_is_decided_in_this_method": false}, "notes_on_the_results": {"notes": ["Every transition is moved up by 1.91 eV, which makes the least direct gap 2.75 eV, as in HSE06. The band gap in HSE06 is 2.69 eV, and without phonons nothing is absorbed between the two.", "The transition across r²SCAN's least direct gap, at K, is weak: its Kane energy 2|p|²/m is 0.02 eV, as a mean over polarisations (0.01 across c and 0.05 along c). That is summed over the 3 transitions within about 0.03 eV of the lowest. The first transition at that point whose mean Kane energy is 1 eV or more lies 2.25 eV higher.", "The polarisations' onsets lie close together: their spread, from where one reaches 1 per μm to where all do, is 0.07 eV.", "Up to 10 eV, the mean ε₂, smoothed by 0.1 eV, has peaks of 0.52 at 2.9 eV and 10 at 7.7 eV.", "The mean index rises by 0.0865 from 656 to 486 nm, for an Abbe number of 16.8, which doesn't count, since the crystal absorbs at or near those wavelengths.", "Sunlight (AM1.5G) offers 4.1 mA/cm² above the band gap of 2.69 eV, of which a film 500 nm thick on a mirror, with no reflection at its front, absorbs 2.7 by direct transitions. With only the radiative loss of a perfect absorber with that gap, a film's efficiency would be 5.8%. That is as uncertain as the absorption near the edge.", "The shift exceeds the gap that it corrects, so the strength of the absorption near the edge is uncertain. Where that absorption is strong, the index is uncertain too, even at long wavelengths. In a magnet one shift for all transitions is crude, and those within an ion's own shell, which colour many such crystals, are missing. r²SCAN misplaces the f levels of Ce, so the transitions from or to them are unreliable.", "The remaining notes are on the crystal's structure and ground state.", "The magnetic order is undecided, since the lowest states are too close to rank with confidence.", "Beside the open 4f shell of trivalent Ce, the gap in r²SCAN usually opens at the 4f levels, and one of this size was typically a third of HSE06's in our tests."]}, "run_times": {"this_property": ["HSE06 single point with band energies (23 atoms, 16 k-points, bands at 2 k-points, spin-polarised): 72 min on 16 vCPUs (Intel Xeon).", "r²SCAN single point with independent-particle optics, with its SCF unconverged, 2 runs (23 atoms, 112 k-points, 171 empty bands, spin-polarised): 9.1 to 25 min each on 16 vCPUs (Intel Xeon).", "r²SCAN single point with independent-particle optics (23 atoms, 112 k-points, 171 empty bands, k·p interpolation between the k-points, spin-polarised): 44 min on 32 vCPUs (Intel Xeon).", "r²SCAN single point with independent-particle optics (23 atoms, 112 k-points, 1 k-point for the optics, 106 empty bands, spin-polarised): 26 min on 16 vCPUs (Intel Xeon).", "Together these used 59 vCPU-hours."]}}